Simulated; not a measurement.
{"formula": "ZrMn6Sn6", "space_group": "P6/mmm", "property": "shifts of the vibrations at Γ with pressure", "method": {"name": "harmonic modes at Γ, from force constants by displacements in r²SCAN, in cells with 2% less and more volume, with the shape and atoms relaxed, in the same magnetic order", "program": "The DFT code, with our own scripts for the modes and their slopes", "known_error": "In our only test on a metal, Sb, the slope was nearly twice the measured one, while in 14 insulators without moments, half of 62 measured slopes, all under 10 cm⁻¹ per GPa, were met within 0.4."}, "notes": ["A Grüneisen parameter is −d ln ν/d ln V, and a slope is that times the frequency over the bulk modulus, both at zero pressure and 0 K.", "In our tests, two codes' Grüneisen parameters differed by up to 0.15 for lines above 170 cm⁻¹, and mostly by up to 0.4 for those from 90 to 150, and none under 90 was compared. For a line near 90 cm⁻¹ that pressure softens fast, they were −5.9 and −4.4.", "In our tests on 20 non-magnetic metals in r²SCAN, 1.5 times the k-points along each axis changed the highest line's Grüneisen parameter by 3% or less in 18, and by 10 and 14% in the other two.", "The k-points can move a metal's low modes far: in our tests a denser mesh raised one by half in one metal, and made a large imaginary one real in another.", "The values leave out spin–orbit coupling.", "The remaining notes are on the crystal's structure and ground state.", "r²SCAN can give a metal moments that are too large, or that the real one lacks, and can choose the wrong order.", "r²SCAN's large moments on Mn made several metals' volumes over 5% too large in our tests."], "caution": "Some of these results are doubtful; see the notes after them.", "structure": {"cell": {"a": 5.562, "c": 9.138}, "sites": [["Zr", "1a", 0, 0, 0], ["Mn", "6i", 0.5, 0, 0.2453], ["Sn", "2c", "1/3", "2/3", 0], ["Sn", "2d", "1/3", "2/3", 0.5], ["Sn", "2e", 0, 0, 0.3286]], "relaxed_in": "r²SCAN", "starting_structure": "a calculated one from the Materials Project"}, "values": {"highest_mode_slope_cm-1_per_GPa": 6.1, "highest_mode_gruneisen_parameter": 1.54, "least_gruneisen_parameter_of_modes_from_50_cm-1": 0.3, "modes": [{"frequency_cm-1": 70, "symmetry": "E1u", "allowed_in": "infrared", "gruneisen_parameter": 1.1, "slope_cm-1_per_GPa": 1.1, "kinetic_energy_and_motion": "Sn 77%, Zr 22%"}, {"frequency_cm-1": 74, "symmetry": "A2u", "allowed_in": "infrared", "gruneisen_parameter": 1.2, "slope_cm-1_per_GPa": 1.3, "kinetic_energy_and_motion": "Sn 60%, Zr 28%"}, {"frequency_cm-1": 84, "symmetry": "E1g", "allowed_in": "Raman", "gruneisen_parameter": 1.2, "slope_cm-1_per_GPa": 1.5, "kinetic_energy_and_motion": "Sn 66%, Mn 34%"}, {"frequency_cm-1": 94, "symmetry": "E1u", "allowed_in": "infrared", "gruneisen_parameter": 1.6, "slope_cm-1_per_GPa": 2.3, "kinetic_energy_and_motion": "Sn 79%, Mn 15%"}, {"frequency_cm-1": 94, "symmetry": "E2g", "allowed_in": "Raman", "gruneisen_parameter": 2.5, "slope_cm-1_per_GPa": 3.4, "kinetic_energy_and_motion": "Sn 76%, Mn 24%"}, {"frequency_cm-1": 122, "symmetry": "B2g", "allowed_in": "neither Raman nor infrared", "gruneisen_parameter": 2.9, "slope_cm-1_per_GPa": 5.2, "kinetic_energy_and_motion": "Mn 100%"}, {"frequency_cm-1": 126, "symmetry": "E2g", "allowed_in": "Raman", "gruneisen_parameter": 1.8, "slope_cm-1_per_GPa": 3.4, "kinetic_energy_and_motion": "Sn 97%"}, {"frequency_cm-1": 127, "symmetry": "A1g", "allowed_in": "Raman", "gruneisen_parameter": 2.0, "slope_cm-1_per_GPa": 3.7, "kinetic_energy_and_motion": "Sn 100%"}, {"frequency_cm-1": 131, "symmetry": "B1u", "allowed_in": "neither Raman nor infrared", "gruneisen_parameter": 2.8, "slope_cm-1_per_GPa": 5.3, "kinetic_energy_and_motion": "Mn 100%"}, {"frequency_cm-1": 137, "symmetry": "A2u", "allowed_in": "infrared", "gruneisen_parameter": 0.3, "slope_cm-1_per_GPa": 0.7, "kinetic_energy_and_motion": "Sn 98%"}, {"frequency_cm-1": 137, "symmetry": "B1g", "allowed_in": "neither Raman nor infrared", "gruneisen_parameter": 1.4, "slope_cm-1_per_GPa": 2.8, "kinetic_energy_and_motion": "Sn 87%"}, {"frequency_cm-1": 139, "symmetry": "E1u", "allowed_in": "infrared", "gruneisen_parameter": 2.3, "slope_cm-1_per_GPa": 4.7, "kinetic_energy_and_motion": "Zr 63%, Sn 37%"}, {"frequency_cm-1": 154, "symmetry": "E1g", "allowed_in": "Raman", "gruneisen_parameter": 1.8, "slope_cm-1_per_GPa": 4.2, "kinetic_energy_and_motion": "Mn 71%, Sn 29%"}, {"frequency_cm-1": 157, "symmetry": "E1u", "allowed_in": "infrared", "gruneisen_parameter": 1.7, "slope_cm-1_per_GPa": 3.9, "kinetic_energy_and_motion": "Mn 60%, Sn 40%"}, {"frequency_cm-1": 159, "symmetry": "A2u", "allowed_in": "infrared", "gruneisen_parameter": 2.0, "slope_cm-1_per_GPa": 4.6, "kinetic_energy_and_motion": "Zr 62%, Sn 38%"}, {"frequency_cm-1": 160, "symmetry": "B1g", "allowed_in": "neither Raman nor infrared", "gruneisen_parameter": 1.3, "slope_cm-1_per_GPa": 3.0, "kinetic_energy_and_motion": "Sn 97%"}, {"frequency_cm-1": 168, "symmetry": "E2u", "allowed_in": "neither Raman nor infrared", "gruneisen_parameter": 2.0, "slope_cm-1_per_GPa": 5.0, "kinetic_energy_and_motion": "Mn 100%"}, {"frequency_cm-1": 190, "symmetry": "A1g", "allowed_in": "Raman", "gruneisen_parameter": 1.73, "slope_cm-1_per_GPa": 4.8, "kinetic_energy_and_motion": "Mn 100%"}, {"frequency_cm-1": 205, "symmetry": "E1g", "allowed_in": "Raman", "gruneisen_parameter": 1.32, "slope_cm-1_per_GPa": 4.0, "kinetic_energy_and_motion": "Mn 96%"}, {"frequency_cm-1": 206, "symmetry": "E2g", "allowed_in": "Raman", "gruneisen_parameter": 1.73, "slope_cm-1_per_GPa": 5.2, "kinetic_energy_and_motion": "Mn 73%, Sn 27%"}, {"frequency_cm-1": 210, "symmetry": "E1u", "allowed_in": "infrared", "gruneisen_parameter": 1.23, "slope_cm-1_per_GPa": 3.8, "kinetic_energy_and_motion": "Mn 94%"}, {"frequency_cm-1": 247, "symmetry": "A2u", "allowed_in": "infrared", "gruneisen_parameter": 1.44, "slope_cm-1_per_GPa": 5.2, "kinetic_energy_and_motion": "Mn 58%, Sn 42%"}, {"frequency_cm-1": 259, "symmetry": "B2u", "allowed_in": "neither Raman nor infrared", "gruneisen_parameter": 1.66, "slope_cm-1_per_GPa": 6.3, "kinetic_energy_and_motion": "Mn 100%"}, {"frequency_cm-1": 270, "symmetry": "B1g", "allowed_in": "neither Raman nor infrared", "gruneisen_parameter": 1.54, "slope_cm-1_per_GPa": 6.1, "kinetic_energy_and_motion": "Mn 84%, Sn 16%"}], "bulk_modulus_GPa": 68, "percent_change_of_axes_for_1_percent_of_volume": {"a": 0.36, "c": 0.27}}, "ground_state": {"method": "r²SCAN", "program": "dft", "energy_above_hull_meV_per_atom": 7, "magnetic_order": "antiferromagnetic"}, "notes_on_the_results": {"notes": ["If it's really a metal, free electrons largely hide the infrared lines.", "A separate calculation of its harmonic spectrum, by frozen waves, found no imaginary mode at its own wavevectors."]}, "run_times": {"this_property": ["r²SCAN relaxation in a fixed cell, 5 runs (26 atoms, 243 k-points, spin-polarised): from 49 s (1 step) to 88 s (3 steps) on 16 vCPUs (AMD EPYC), summing to 5.7 min.", "r²SCAN finite-difference Γ-point phonons with their ground state, 3 runs (26 atoms, 243 k-points, spin-polarised): 78 to 91 min each on 16 vCPUs (AMD EPYC), summing to 4.2 h.", "Together these used 68 vCPU-hours."]}}